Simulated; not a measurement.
{"formula": "Hf5Zr3N2", "space_group": "Ibam", "property": "Bader charges", "method": {"name": "r²SCAN, with Bader's analysis of the density", "program": "our DFT code", "known_error": "In our tests on over 100 crystals, our DFT code's and VASP's mean charges of an element differed by 0.01 e in the median, and by about 0.3 e at most, in perchlorates, where our DFT code's match a calculation with all the electrons."}, "notes": ["Sites are numbered by element in the order of the structure's list, and are given only where an element's atoms differ by 0.05 e or more.", "A Bader charge is not an oxidation state: in a salt it's usually smaller, and in an alloy it also counts how the atoms share the space.", "Our own script averages the atoms' charges, and gives any maximum of the density on a bond between two like atoms of a non-metal or metalloid to those atoms.", "Electrons between the atoms, as in an electride, count as an atom's unless the density has a maximum there.", "The values leave out spin–orbit coupling."], "caution": "The crystal's structure or ground state is in some doubt; see the notes after the results.", "values": {"mean_charges_e": {"Hf": 0.31, "Zr": 0.83, "N": -2.01}, "charges_of_unlike_sites_e": {"Hf1": -0.13, "Hf2": 0.74, "Hf3": 0.11, "Zr1": 1.33, "Zr2": 0.59}, "mean_basin_volumes_Å3": {"Hf": 21.4, "Zr": 18.0, "N": 12.1}, "electrons_outside_the_atoms_per_formula_unit": 0.04}, "structure": {"cell": {"a": 8.967, "b": 12.902, "c": 6.417}, "sites": [["Hf", "4a", 0, 0, 0.25], ["Hf", "8g", 0, 0.2542, 0.25], ["Hf", "8j", 0.2467, 0.1241, 0], ["Zr", "4b", 0.5, 0, 0.25], ["Zr", "8j", 0.2466, 0.8762, 0], ["N", "8j", 0.0031, 0.6264, 0]], "relaxed_in": "r²SCAN", "starting_structure": "a calculated one from the Alexandria database"}, "ground_state": {"method": "r²SCAN", "program": "our DFT code", "energy_above_hull_meV_per_atom": 117, "magnetic_order": "ferromagnetic", "kind_of_order_is_decided_in_this_method": false}, "notes_on_the_results": {"notes": ["The density has maxima away from the nuclei, whose 0.04 electrons per formula unit belong to no atom.", "The remaining notes are on the crystal's structure and ground state.", "The magnetic order is undecided, since no order with opposed spins was tried. DFT often gives a metal weak moments that the real one lacks, so this one's may not be real."]}, "run_times": {"this_property": ["Our DFT code, r²SCAN single point with Bader charges (20 atoms, 256 k-points, spin-polarised): 1.9 min on 16 vCPUs (Intel Xeon)."]}}